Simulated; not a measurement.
{"material": "amorphous Zr₀.₇Si₀.₃O₁.₂₂N₀.₅₂ on Ge", "family": "amorphous insulators on silicon, germanium and other cubic channels", "design": {"channel": "Ge", "host": "Zr", "guest": "Si", "share": 0.3, "nitrogen": 0.3}, "what": "one periodic stack of amorphous Zr₀.₇Si₀.₃O₁.₂₂N₀.₅₂ and Ge(001), with two interfaces", "formula": "Zr35Ge88N30O71Si15", "method": "A stack is periodic, with two abrupt interfaces on Ge(001), and has no native oxide, interlayer, hydrogen or fixed charge. The insulator has just enough extra anions to take the electrons of the faces' cut bonds. The insulator was melted and quenched between the faces by the learned potential PET-MAD, with every mass set to 25 u, under restraints that keep the channel whole, its back bonds free of anions, the anions apart and the film unpolarised. Then r²SCAN relaxed it for up to about eight steps at one k-point, with the channel's inner planes held, and lined up the two sides by the potentials at their atoms. The insulator's edges are medians over 6 cells of the glass alone, which PET-MAD quenched and r²SCAN relaxed. They are from PBE0 with 1/ε∞ of exact exchange, in one snapshot of PET-MAD's zero-point and 300 K vibrations. The channel's edges are HSE06's at r²SCAN's lattice, with the valence edge raised as spin–orbit coupling raises r²SCAN's. The code is our DFT code, but for the channel's lattice and spin–orbit shift and the glass's ε∞, which are VASP's.", "check_against_measurements": {"summary": "This method failed its check, against internal photoemission from one group on 12 channels and photoemission from seven groups on silicon. Between channels, a change in the insulator's conduction edge over the channel's valence edge was 0.68 eV off (root mean square), where 0.5 was allowed and predicting no change gives 0.70. A change of insulator was 0.69 eV off for electrons, against 0.64, and 0.87 for holes, against 0.92. Without silica, both were about twice as far off as predicting no change. Against internal photoemission, the conduction edges of insulators other than silica lay 0.5 eV too low on silicon, on average, and 0.5 eV too high on germanium. Barriers for holes were 0.7 eV too high on average, and Al₂O₃'s and HfO₂'s on silicon 0.9 to 2.3 eV too high. Nine of the alloy channels weren't compared, SiGe among them. The channel's gap, which the barrier for electrons subtracts, is unchecked, as are the density, the permittivity and the bonds.", "properties": {}}, "caveats": ["The potential feels no long-range field, and it sets where the ions near the interface end up, and so the interface's dipole. Melting eight pairs again in r²SCAN moved their mean barriers by up to 0.7 eV, and the standard errors leave that out.", "A stack has a gap if r²SCAN gives it over 0.3 eV at its one k-point. The others are averaged in, and the mean is unsound if they are the majority.", "By our own rule, a cell is partly crystallised if its cations' strongest Bragg peak is over half a perfect crystal's. Glassy ones have 0.15 to 0.4 of it, and some lie between.", "The hybrid's gaps of these glasses can miss those of real films by about 2 eV either way. Silica's is 9.9 eV against a measured 8.9 (Afanas'ev and Stesmans, 2000)."], "this_stack": {"electron_barrier_ev": 1.686, "hole_barrier_ev": 2.009, "r2scan_gap_at_one_k_point_ev": 0.626}, "mean_of_all_stacks": {"electron_barrier_ev": 2.101, "hole_barrier_ev": 1.594, "percent_with_a_gap": 50.0}, "partly_crystallised": false, "strongest_bragg_peak_of_the_cations": 0.187, "mean_atom_of_the_channel_faces": {"bonds_to_insulator_anions": 2.0, "bonds_to_insulator_cations": 0.188, "bonds_along_the_face": 0.0, "share_with_under_four_bonds": 0.062}, "largest_force_left_ev_angstrom": 0.06, "quench_ps": 13.8, "structure_from_learned_potential": {"lattice_angstrom": [[11.361, 0.0, 0.0], [0.0, 11.361, 0.0], [0.0, 0.0, 31.879]], "sites_fractional": [["Ge", 0.0185, 0.0187, 0.4441], ["Ge", 0.2296, 0.2237, 0.4448], ["Ge", 0.0215, 0.5352, 0.4459], ["Ge", 0.259, 0.736, 0.4431], ["Ge", 0.5234, 0.0231, 0.4501], ["Ge", 0.7431, 0.2292, 0.4452], ["Ge", 0.5137, 0.522, 0.4445], ["Ge", 0.7318, 0.731, 0.457], ["Ge", 0.1241, 0.3774, 0.4045], ["Ge", 0.3798, 0.1233, 0.402], ["Ge", 0.1343, 0.8762, 0.4027], ["Ge", 0.3801, 0.6226, 0.3957], ["Ge", 0.6273, 0.3729, 0.4044], ["Ge", 0.8769, 0.1204, 0.399], ["Ge", 0.6337, 0.8773, 0.407], ["Ge", 0.869, 0.6336, 0.4043], ["Ge", 0.0001, 0.254, 0.3577], ["Ge", 0.2535, 0.0002, 0.3569], ["Ge", 0.0013, 0.7544, 0.3586], ["Ge", 0.2484, 0.4965, 0.3565], ["Ge", 0.5009, 0.2529, 0.3579], ["Ge", 0.75, 0.9966, 0.3571], ["Ge", 0.5067, 0.757, 0.3577], ["Ge", 0.7507, 0.5003, 0.3588], ["Ge", 0.125, 0.125, 0.3118], ["Ge", 0.375, 0.375, 0.3118], ["Ge", 0.125, 0.625, 0.3118], ["Ge", 0.375, 0.875, 0.3118], ["Ge", 0.625, 0.125, 0.3118], ["Ge", 0.875, 0.375, 0.3118], ["Ge", 0.625, 0.625, 0.3118], ["Ge", 0.875, 0.875, 0.3118], ["Ge", 0.0, 0.0, 0.2673], ["Ge", 0.25, 0.25, 0.2673], ["Ge", 0.0, 0.5, 0.2673], ["Ge", 0.25, 0.75, 0.2673], ["Ge", 0.5, 0.0, 0.2673], ["Ge", 0.75, 0.25, 0.2673], ["Ge", 0.5, 0.5, 0.2673], ["Ge", 0.75, 0.75, 0.2673], ["Ge", 0.125, 0.375, 0.2227], ["Ge", 0.375, 0.125, 0.2227], ["Ge", 0.125, 0.875, 0.2227], ["Ge", 0.375, 0.625, 0.2227], ["Ge", 0.625, 0.375, 0.2227], ["Ge", 0.875, 0.125, 0.2227], ["Ge", 0.625, 0.875, 0.2227], ["Ge", 0.875, 0.625, 0.2227], ["Ge", 0.0, 0.25, 0.1782], ["Ge", 0.25, 0.0, 0.1782], ["Ge", 0.0, 0.75, 0.1782], ["Ge", 0.25, 0.5, 0.1782], ["Ge", 0.5, 0.25, 0.1782], ["Ge", 0.75, 0.0, 0.1782], ["Ge", 0.5, 0.75, 0.1782], ["Ge", 0.75, 0.5, 0.1782], ["Ge", 0.125, 0.125, 0.1336], ["Ge", 0.375, 0.375, 0.1336], ["Ge", 0.125, 0.625, 0.1336], ["Ge", 0.375, 0.875, 0.1336], ["Ge", 0.625, 0.125, 0.1336], ["Ge", 0.875, 0.375, 0.1336], ["Ge", 0.625, 0.625, 0.1336], ["Ge", 0.875, 0.875, 0.1336], ["Ge", 0.9945, 0.0045, 0.0885], ["Ge", 0.2518, 0.2491, 0.09], ["Ge", 0.987, 0.5087, 0.09], ["Ge", 0.2537, 0.7531, 0.0888], ["Ge", 0.4898, 0.0096, 0.0868], ["Ge", 0.749, 0.2544, 0.0879], ["Ge", 0.5024, 0.5036, 0.0848], ["Ge", 0.7514, 0.7517, 0.0904], ["Ge", 0.1132, 0.3713, 0.0532], ["Ge", 0.3653, 0.1362, 0.0376], ["Ge", 0.1298, 0.8857, 0.047], ["Ge", 0.3791, 0.6395, 0.0401], ["Ge", 0.6471, 0.3905, 0.0395], ["Ge", 0.8751, 0.1364, 0.0417], ["Ge", 0.6274, 0.8831, 0.0489], ["Ge", 0.861, 0.6282, 0.0413], ["Ge", 0.0178, 0.2476, 0.9979], ["Ge", 0.2, 0.0352, 0.995], ["Ge", 0.0172, 0.748, 0.0035], ["Ge", 0.2133, 0.5212, 0.0124], ["Ge", 0.5075, 0.2709, 0.9996], ["Ge", 0.7532, 0.9976, 0.0028], ["Ge", 0.5315, 0.7585, 0.9979], ["Ge", 0.7387, 0.532, 0.9804], ["O", 0.9854, 0.5924, 0.8842], ["O", 0.2601, 0.375, 0.5988], ["Zr", 0.8015, 0.6015, 0.8853], ["O", 0.3252, 0.4458, 0.8023], ["Zr", 0.6899, 0.5534, 0.7871], ["O", 0.7888, 0.7529, 0.5106], ["O", 0.6029, 0.6182, 0.5662], ["Zr", 0.5468, 0.3609, 0.6925], ["O", 0.3201, 0.5954, 0.631], ["N", 0.8776, 0.0738, 0.729], ["O", 0.6276, 0.645, 0.9814], ["O", 0.8304, 0.2931, 0.4843], ["Zr", 0.0798, 0.3999, 0.711], ["O", 0.1082, 0.2791, 0.7602], ["N", 0.1902, 0.2471, 0.6846], ["O", 0.2055, 0.5335, 0.7019], ["O", 0.8664, 0.5737, 0.9489], ["O", 0.6262, 0.2082, 0.7213], ["Zr", 0.4577, 0.8854, 0.6204], ["N", 0.6357, 0.5863, 0.8477], ["Zr", 0.9328, 0.6746, 0.6418], ["O", 0.1198, 0.6705, 0.6445], ["O", 0.5344, 0.7539, 0.6515], ["N", 0.8611, 0.6168, 0.8155], ["N", 0.5847, 0.9494, 0.8818], ["O", 0.0658, 0.3987, 0.6389], ["Zr", 0.5164, 0.0553, 0.7387], ["Si", 0.0987, 0.2055, 0.8045], ["N", 0.0899, 0.7296, 0.747], ["Zr", 0.4988, 0.1965, 0.8962], ["N", 0.5335, 0.8553, 0.9519], ["Zr", 0.2021, 0.1389, 0.5288], ["N", 0.7618, 0.5771, 0.628], ["N", 0.3906, 0.9039, 0.7486], ["O", 0.0348, 0.0835, 0.6505], ["N", 0.3389, 0.1299, 0.7447], ["O", 0.8592, 0.7561, 0.589], ["Si", 0.4227, 0.459, 0.7649], ["O", 0.7638, 0.6279, 0.7276], ["Zr", 0.4798, 0.6542, 0.5183], ["Si", 0.6248, 0.032, 0.838], ["O", 0.8155, 0.4132, 0.5667], ["N", 0.3548, 0.771, 0.4876], ["O", 0.2571, 0.9695, 0.53], ["Si", 0.1438, 0.8684, 0.9239], ["N", 0.1285, 0.4238, 0.8775], ["Zr", 0.2248, 0.6264, 0.7627], ["O", 0.0699, 0.5116, 0.7734], ["N", 0.1195, 0.1223, 0.4679], ["Si", 0.0934, 0.6372, 0.5133], ["O", 0.2525, 0.9336, 0.9519], ["O", 0.2293, 0.2077, 0.828], ["O", 0.8033, 0.1806, 0.7966], ["Zr", 0.116, 0.2297, 0.622], ["Si", 0.245, 0.6446, 0.6707], ["O", 0.262, 0.1528, 0.5932], ["Zr", 0.2803, 0.37, 0.8575], ["O", 0.3493, 0.9483, 0.6641], ["O", 0.6749, 0.4887, 0.9268], ["O", 0.5215, 0.4042, 0.6294], ["Zr", 0.8323, 0.2347, 0.8604], ["Zr", 0.4128, 0.9062, 0.9051], ["O", 0.5517, 0.1876, 0.9548], ["N", 0.2069, 0.4318, 0.9658], ["O", 0.5035, 0.3563, 0.8685], ["Zr", 0.8919, 0.0162, 0.7947], ["O", 0.2894, 0.8945, 0.8373], ["N", 0.7226, 0.7631, 0.8955], ["O", 0.6587, 0.1592, 0.8619], ["O", 0.8033, 0.015, 0.6449], ["N", 0.9024, 0.2286, 0.6125], ["O", 0.0522, 0.7619, 0.5326], ["Si", 0.0354, 0.8476, 0.724], ["N", 0.1404, 0.6398, 0.4624], ["Zr", 0.7939, 0.9373, 0.7004], ["Zr", 0.6055, 0.7737, 0.8422], ["O", 0.2264, 0.7704, 0.9005], ["Zr", 0.0691, 0.1204, 0.7188], ["Zr", 0.5895, 0.0976, 0.5427], ["Si", 0.3312, 0.4006, 0.9423], ["Si", 0.2866, 0.895, 0.7079], ["Si", 0.8063, 0.4942, 0.7107], ["O", 0.9371, 0.959, 0.4865], ["O", 0.8388, 0.4133, 0.863], ["N", 0.6199, 0.915, 0.7149], ["Si", 0.3707, 0.8908, 0.5191], ["O", 0.9667, 0.3641, 0.9661], ["O", 0.7452, 0.388, 0.6813], ["N", 0.5105, 0.0593, 0.8044], ["N", 0.1431, 0.9449, 0.7129], ["O", 0.4276, 0.2171, 0.6689], ["O", 0.3312, 0.278, 0.9149], ["O", 0.4977, 0.2348, 0.5587], ["Si", 0.6646, 0.8784, 0.9224], ["O", 0.4288, 0.5062, 0.4931], ["O", 0.1897, 0.5806, 0.5445], ["O", 0.4078, 0.6017, 0.7558], ["O", 0.8753, 0.1972, 0.9192], ["N", 0.6068, 0.6371, 0.4715], ["O", 0.9799, 0.5461, 0.5031], ["N", 0.0661, 0.0697, 0.7876], ["Si", 0.2931, 0.7573, 0.8532], ["Zr", 0.9346, 0.6409, 0.7596], ["O", 0.447, 0.3998, 0.9725], ["Zr", 0.7984, 0.2464, 0.7372], ["N", 0.3871, 0.3698, 0.7243], ["O", 0.7592, 0.1299, 0.5464], ["O", 0.564, 0.5424, 0.6939], ["Zr", 0.3281, 0.0467, 0.8054], ["O", 0.0631, 0.2315, 0.5531], ["O", 0.1016, 0.6194, 0.9863], ["Zr", 0.937, 0.0377, 0.9206], ["Zr", 0.5803, 0.5832, 0.6337], ["O", 0.2961, 0.2504, 0.4955], ["N", 0.4383, 0.7439, 0.8684], ["O", 0.9125, 0.8604, 0.7559], ["N", 0.9396, 0.5304, 0.6893], ["Zr", 0.8799, 0.4034, 0.6305], ["O", 0.4162, 0.8157, 0.5625], ["O", 0.9428, 0.819, 0.6827], ["O", 0.9494, 0.2795, 0.7006], ["O", 0.0825, 0.962, 0.8942], ["O", 0.6301, 0.1353, 0.4708], ["O", 0.7179, 0.9437, 0.8149], ["O", 0.5532, 0.0081, 0.5961], ["O", 0.6028, 0.721, 0.7793], ["N", 0.8161, 0.4268, 0.7586], ["O", 0.5612, 0.4304, 0.7729], ["O", 0.3552, 0.5002, 0.9052], ["N", 0.4871, 0.98, 0.5038], ["Zr", 0.0458, 0.4935, 0.935], ["Zr", 0.7889, 0.6001, 0.5635], ["N", 0.7732, 0.9591, 0.949], ["O", 0.3843, 0.0717, 0.8797], ["N", 0.0749, 0.1132, 0.9708], ["Si", 0.9124, 0.0781, 0.6215], ["Zr", 0.9939, 0.4701, 0.8351], ["Zr", 0.8796, 0.255, 0.5442], ["Zr", 0.4001, 0.2746, 0.607], ["Zr", 0.9184, 0.8684, 0.539], ["Si", 0.3254, 0.2388, 0.7087], ["O", 0.0328, 0.825, 0.9532], ["O", 0.948, 0.0005, 0.5799], ["O", 0.2283, 0.6647, 0.8245], ["O", 0.9991, 0.276, 0.8317], ["Zr", 0.1672, 0.5245, 0.6017], ["N", 0.3031, 0.7442, 0.7026], ["O", 0.894, 0.0551, 0.859], ["Zr", 0.5026, 0.7668, 0.7268], ["Zr", 0.5333, 0.5173, 0.8922], ["O", 0.975, 0.554, 0.595]]}, "structure_after_r2scan": {"lattice_angstrom": [[11.361, 0.0, 0.0], [0.0, 11.361, 0.0], [0.0, 0.0, 31.879]], "sites_fractional": [["Ge", 0.0171, 0.0098, 0.4432], ["Ge", 0.227, 0.2169, 0.444], ["Ge", 0.0199, 0.529, 0.4441], ["Ge", 0.2576, 0.7259, 0.4418], ["Ge", 0.5189, 0.0157, 0.4486], ["Ge", 0.7393, 0.2192, 0.4443], ["Ge", 0.5134, 0.515, 0.4405], ["Ge", 0.729, 0.7221, 0.4547], ["Ge", 0.1225, 0.3716, 0.4047], ["Ge", 0.3766, 0.1199, 0.4014], ["Ge", 0.1347, 0.8699, 0.4029], ["Ge", 0.3787, 0.6175, 0.3939], ["Ge", 0.6283, 0.3657, 0.4033], ["Ge", 0.8755, 0.1134, 0.3987], ["Ge", 0.6316, 0.8728, 0.4068], ["Ge", 0.8684, 0.6278, 0.4034], ["Ge", 0.9977, 0.2502, 0.3573], ["Ge", 0.2506, 0.9969, 0.3562], ["Ge", 0.0002, 0.7515, 0.358], ["Ge", 0.2448, 0.4926, 0.3555], ["Ge", 0.4986, 0.2493, 0.357], ["Ge", 0.747, 0.9932, 0.3561], ["Ge", 0.5051, 0.7544, 0.3567], ["Ge", 0.7492, 0.4977, 0.3577], ["Ge", 0.125, 0.125, 0.3118], ["Ge", 0.375, 0.375, 0.3118], ["Ge", 0.125, 0.625, 0.3118], ["Ge", 0.375, 0.875, 0.3118], ["Ge", 0.625, 0.125, 0.3118], ["Ge", 0.875, 0.375, 0.3118], ["Ge", 0.625, 0.625, 0.3118], ["Ge", 0.875, 0.875, 0.3118], ["Ge", 0.0, 0.0, 0.2673], ["Ge", 0.25, 0.25, 0.2673], ["Ge", 0.0, 0.5, 0.2673], ["Ge", 0.25, 0.75, 0.2673], ["Ge", 0.5, 0.0, 0.2673], ["Ge", 0.75, 0.25, 0.2673], ["Ge", 0.5, 0.5, 0.2673], ["Ge", 0.75, 0.75, 0.2673], ["Ge", 0.125, 0.375, 0.2227], ["Ge", 0.375, 0.125, 0.2227], ["Ge", 0.125, 0.875, 0.2227], ["Ge", 0.375, 0.625, 0.2227], ["Ge", 0.625, 0.375, 0.2227], ["Ge", 0.875, 0.125, 0.2227], ["Ge", 0.625, 0.875, 0.2227], ["Ge", 0.875, 0.625, 0.2227], ["Ge", 0.0, 0.25, 0.1782], ["Ge", 0.25, 0.0, 0.1782], ["Ge", 0.0, 0.75, 0.1782], ["Ge", 0.25, 0.5, 0.1782], ["Ge", 0.5, 0.25, 0.1782], ["Ge", 0.75, 0.0, 0.1782], ["Ge", 0.5, 0.75, 0.1782], ["Ge", 0.75, 0.5, 0.1782], ["Ge", 0.125, 0.125, 0.1336], ["Ge", 0.375, 0.375, 0.1336], ["Ge", 0.125, 0.625, 0.1336], ["Ge", 0.375, 0.875, 0.1336], ["Ge", 0.625, 0.125, 0.1336], ["Ge", 0.875, 0.375, 0.1336], ["Ge", 0.625, 0.625, 0.1336], ["Ge", 0.875, 0.875, 0.1336], ["Ge", 0.9967, 0.0005, 0.0884], ["Ge", 0.2514, 0.2488, 0.0902], ["Ge", 0.9894, 0.5063, 0.09], ["Ge", 0.2564, 0.75, 0.0884], ["Ge", 0.4884, 0.0112, 0.0877], ["Ge", 0.7499, 0.2524, 0.0874], ["Ge", 0.5031, 0.5017, 0.0849], ["Ge", 0.7516, 0.752, 0.0894], ["Ge", 0.111, 0.3653, 0.0525], ["Ge", 0.3625, 0.1331, 0.0373], ["Ge", 0.1312, 0.8795, 0.0464], ["Ge", 0.3782, 0.6317, 0.0385], ["Ge", 0.6437, 0.3865, 0.0386], ["Ge", 0.8749, 0.1297, 0.0414], ["Ge", 0.6188, 0.8818, 0.0491], ["Ge", 0.8626, 0.6242, 0.0408], ["Ge", 0.0194, 0.2344, 0.9979], ["Ge", 0.2016, 0.0252, 0.9947], ["Ge", 0.0212, 0.7389, 0.0035], ["Ge", 0.2123, 0.5113, 0.0113], ["Ge", 0.5042, 0.266, 0.9996], ["Ge", 0.7479, 0.9911, 0.0014], ["Ge", 0.5312, 0.7544, 0.9977], ["Ge", 0.735, 0.5303, 0.982], ["O", 0.9809, 0.5752, 0.8834], ["O", 0.2555, 0.3535, 0.5967], ["Zr", 0.7984, 0.5879, 0.8859], ["O", 0.3149, 0.4273, 0.8001], ["Zr", 0.6847, 0.5331, 0.7859], ["O", 0.7853, 0.7419, 0.508], ["O", 0.6005, 0.5974, 0.5642], ["Zr", 0.5454, 0.3388, 0.6896], ["O", 0.317, 0.5717, 0.6304], ["N", 0.8733, 0.0507, 0.728], ["O", 0.6578, 0.6649, 0.9914], ["O", 0.8268, 0.2776, 0.4843], ["Zr", 0.0771, 0.3787, 0.7098], ["O", 0.113, 0.2593, 0.7586], ["N", 0.1882, 0.227, 0.6831], ["O", 0.2036, 0.5112, 0.7015], ["O", 0.8624, 0.5533, 0.9485], ["O", 0.6242, 0.1862, 0.719], ["Zr", 0.4555, 0.8685, 0.6194], ["N", 0.6393, 0.574, 0.8466], ["Zr", 0.9303, 0.6538, 0.6398], ["O", 0.1171, 0.6471, 0.6439], ["O", 0.5284, 0.7322, 0.6494], ["N", 0.859, 0.5972, 0.8143], ["N", 0.5842, 0.9304, 0.8793], ["O", 0.0615, 0.3757, 0.6376], ["Zr", 0.5119, 0.035, 0.7345], ["Si", 0.0974, 0.1871, 0.8029], ["N", 0.087, 0.7074, 0.7464], ["Zr", 0.5009, 0.1963, 0.8966], ["N", 0.5337, 0.8431, 0.9497], ["Zr", 0.2011, 0.1235, 0.5267], ["N", 0.7583, 0.5563, 0.6259], ["N", 0.3875, 0.884, 0.7476], ["O", 0.0306, 0.0643, 0.6498], ["N", 0.3344, 0.1084, 0.7431], ["O", 0.8581, 0.7344, 0.5867], ["Si", 0.4182, 0.4379, 0.7643], ["O", 0.7593, 0.6061, 0.7268], ["Zr", 0.4784, 0.6381, 0.5158], ["Si", 0.621, 0.0177, 0.8362], ["O", 0.8173, 0.393, 0.5652], ["N", 0.3546, 0.757, 0.4862], ["O", 0.2545, 0.9539, 0.5273], ["Si", 0.1485, 0.8574, 0.9233], ["N", 0.122, 0.4046, 0.8767], ["Zr", 0.2214, 0.6045, 0.7628], ["O", 0.0641, 0.4903, 0.773], ["N", 0.1174, 0.1147, 0.4665], ["Si", 0.0921, 0.6258, 0.5122], ["O", 0.2565, 0.9245, 0.951], ["O", 0.2268, 0.1881, 0.827], ["O", 0.7997, 0.1584, 0.7957], ["Zr", 0.1131, 0.2082, 0.6204], ["Si", 0.2421, 0.6221, 0.6702], ["O", 0.2598, 0.1316, 0.5919], ["Zr", 0.2734, 0.3529, 0.8566], ["O", 0.3468, 0.9273, 0.6635], ["O", 0.6543, 0.5063, 0.9302], ["O", 0.5171, 0.3832, 0.6273], ["Zr", 0.8313, 0.2141, 0.8592], ["Zr", 0.4132, 0.8987, 0.9031], ["O", 0.5535, 0.1821, 0.9555], ["N", 0.2033, 0.4219, 0.9647], ["O", 0.5019, 0.3524, 0.8689], ["Zr", 0.8898, 0.9949, 0.7936], ["O", 0.3133, 0.8774, 0.8403], ["N", 0.729, 0.7529, 0.8937], ["O", 0.6547, 0.1432, 0.8612], ["O", 0.8, 0.9914, 0.6443], ["N", 0.8945, 0.2073, 0.6116], ["O", 0.0508, 0.7504, 0.5314], ["Si", 0.0334, 0.8252, 0.7227], ["N", 0.1389, 0.6306, 0.4614], ["Zr", 0.791, 0.9138, 0.6997], ["Zr", 0.6103, 0.7595, 0.8402], ["O", 0.2304, 0.7578, 0.9004], ["Zr", 0.0688, 0.1003, 0.7178], ["Zr", 0.5861, 0.0816, 0.5415], ["Si", 0.3271, 0.3909, 0.9411], ["Si", 0.2825, 0.8737, 0.7071], ["Si", 0.8019, 0.472, 0.71], ["O", 0.9378, 0.948, 0.4858], ["O", 0.8336, 0.3924, 0.8635], ["N", 0.6146, 0.8935, 0.7129], ["Si", 0.3698, 0.8767, 0.5176], ["O", 0.9655, 0.3461, 0.9649], ["O", 0.7434, 0.366, 0.6797], ["N", 0.5126, 0.0456, 0.8004], ["N", 0.1396, 0.9237, 0.7117], ["O", 0.4246, 0.1954, 0.6677], ["O", 0.3287, 0.2667, 0.9145], ["O", 0.4955, 0.2199, 0.5572], ["Si", 0.6653, 0.8642, 0.9209], ["O", 0.427, 0.4943, 0.4885], ["O", 0.1866, 0.5665, 0.5437], ["O", 0.4041, 0.5797, 0.754], ["O", 0.8765, 0.1797, 0.9179], ["N", 0.6049, 0.6274, 0.4688], ["O", 0.978, 0.5361, 0.5013], ["N", 0.0614, 0.0522, 0.7858], ["Si", 0.3035, 0.7375, 0.8546], ["Zr", 0.9312, 0.62, 0.7583], ["O", 0.4413, 0.3924, 0.9719], ["Zr", 0.7945, 0.2232, 0.7362], ["N", 0.3888, 0.3477, 0.7234], ["O", 0.7566, 0.1066, 0.5441], ["O", 0.563, 0.5181, 0.6918], ["Zr", 0.333, 0.0316, 0.8041], ["O", 0.0605, 0.2125, 0.5526], ["O", 0.1011, 0.6097, 0.9855], ["Zr", 0.9404, 0.0218, 0.92], ["Zr", 0.5753, 0.5625, 0.6315], ["O", 0.2957, 0.237, 0.4948], ["N", 0.4461, 0.7142, 0.8706], ["O", 0.9108, 0.8391, 0.7549], ["N", 0.9345, 0.5082, 0.6881], ["Zr", 0.876, 0.3834, 0.6288], ["O", 0.4169, 0.8028, 0.5608], ["O", 0.9411, 0.7968, 0.6814], ["O", 0.9482, 0.2567, 0.7011], ["O", 0.0889, 0.9509, 0.893], ["O", 0.6242, 0.1277, 0.4693], ["O", 0.7142, 0.9264, 0.8136], ["O", 0.5472, 0.9956, 0.5954], ["O", 0.5974, 0.7023, 0.778], ["N", 0.8083, 0.404, 0.7575], ["O", 0.5542, 0.412, 0.776], ["O", 0.3457, 0.4878, 0.9029], ["N", 0.4846, 0.9671, 0.502], ["Zr", 0.042, 0.4765, 0.9344], ["Zr", 0.7859, 0.5803, 0.562], ["N", 0.772, 0.9478, 0.9483], ["O", 0.3948, 0.0659, 0.8777], ["N", 0.0764, 0.101, 0.9704], ["Si", 0.9076, 0.0582, 0.6211], ["Zr", 0.9855, 0.4521, 0.8347], ["Zr", 0.8776, 0.232, 0.5432], ["Zr", 0.3962, 0.2528, 0.6054], ["Zr", 0.9137, 0.8534, 0.5372], ["Si", 0.3232, 0.2192, 0.7075], ["O", 0.0365, 0.8165, 0.9527], ["O", 0.9437, 0.9827, 0.5793], ["O", 0.2341, 0.6552, 0.8234], ["O", 0.9956, 0.2585, 0.8288], ["Zr", 0.1638, 0.5036, 0.6001], ["N", 0.2994, 0.723, 0.7019], ["O", 0.8931, 0.0343, 0.8585], ["Zr", 0.4979, 0.7463, 0.7255], ["Zr", 0.522, 0.5226, 0.8901], ["O", 0.9741, 0.5337, 0.5939]]}, "definitions": "The barrier for holes is the channel's valence edge less the insulator's, and that for electrons is the insulator's conduction edge less the channel's. By our own rule, the glass's valence edge passes over one filled level for every 20 anions, which in oxides usually puts it 0.2 to 0.7 eV under the highest, and with nitrogen can put it further. Its conduction edge passes over up to as many empty levels that are spread over fewer than ten atoms.", "run_times": ["r²SCAN and HSE06 on the channel's crystal in our DFT code (8 atoms): 44 s on 16 vCPUs (Intel Xeon).", "melt, quench and vibrations of the glass with PET-MAD, 6 runs (107 atoms): 1,400 to 2,606 s each on 4 vCPUs (AMD EPYC, Intel Xeon).", "r²SCAN relaxation of the glass in our DFT code, 6 runs (107 atoms): 253 to 746 s each on 16 vCPUs (AMD EPYC, Intel Xeon).", "levels of the glass in our DFT code, once with HSE06 and twice with dielectric-dependent PBE0, 6 runs (107 atoms): 296 to 709 s each on 16 vCPUs (Intel Xeon).", "melt and quench of the insulator on the channel with PET-MAD, 10 runs (239 atoms): 594 to 1,401 s each on 16 vCPUs (AMD EPYC, Intel Xeon).", "r²SCAN relaxation of the stack in our DFT code, 10 runs (239 atoms): 313 to 1,068 s each on 16 vCPUs (AMD EPYC, Intel Xeon)."]}